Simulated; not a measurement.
{"formula": "Sr2LaWN4", "space_group": "Pmn2_1", "property": "electric field gradients and quadrupole couplings", "method": {"name": "r²SCAN", "program": "dft", "known_error": "In our tests on 74 crystals, none a known magnet or with a U, 83 quadrupole couplings lay typically 10% from the measured ones, but small ones can be far off, and in four salts with nearly degenerate d orbitals Fe's Mössbauer splittings were mostly 1.6 to 3 times too large."}, "notes": ["The gradients are for atoms at rest. Vzz is the tensor's principal value of largest size. A coupling is the size of eQVzz/h, for the isotope's tabulated quadrupole moment Q (Stone, IAEA, INDC(NDS)-0833, 2021). A site's number counts its element's sites in the structure's order.", "Spin–orbit coupling is left out, which can move the gradients at and beside W. In our tests it moved some heavy elements' by next to nothing, and Bi's in Bi₂Se₃ by over half.", "We haven't compared a gradient at W with measurement, so the known error doesn't cover it.", "The gradients are those of the magnetic state, whose order, uneven filling of the orbitals or slight distortion can give a site a gradient or an asymmetry that the structure's symmetry forbids. Where it makes a site's atoms differ, the largest is given. An NQR line leaves out the hyperfine field of that order, which would split it.", "The remaining notes are on the crystal's structure and ground state.", "r²SCAN can give a metal moments that are too large, or that the real one lacks, and can choose the wrong order."], "caution": "Some of these results are doubtful; see the notes after them.", "values": {"sites": {"Sr": {"Vzz_1e21_V_per_m2": 4.27, "asymmetry": 0.82, "isotope": "87Sr", "quadrupole_coupling_size_MHz": 31.5, "highest_NQR_line_MHz": 4.95}, "La": {"Vzz_1e21_V_per_m2": 9.53, "asymmetry": 0.42, "isotope": "139La", "quadrupole_coupling_size_MHz": 47.5, "highest_NQR_line_MHz": 9.98}, "W": {"Vzz_1e21_V_per_m2": 18.4, "asymmetry": 0.24}, "N1": {"Vzz_1e21_V_per_m2": 0.15, "asymmetry": 0.33, "Vzz_axis": "at 75° to its shortest bond (to W)", "isotope": "14N", "quadrupole_coupling_size_MHz": 0.074, "highest_NQR_line_MHz": 0.061}, "N2": {"Vzz_1e21_V_per_m2": 1.57, "asymmetry": 0.81, "Vzz_axis": "at 71° to its shortest bond (to W)", "isotope": "14N", "quadrupole_coupling_size_MHz": 0.777, "highest_NQR_line_MHz": 0.74}, "N3": {"Vzz_1e21_V_per_m2": 1.77, "asymmetry": 0.79, "Vzz_axis": "at 83° to its shortest bond (to W)", "isotope": "14N", "quadrupole_coupling_size_MHz": 0.872, "highest_NQR_line_MHz": 0.826}}}, "structure": {"cell": {"a": 7.833, "b": 7.106, "c": 5.618}, "sites": [["Sr", "4b", 0.2479, 0.1566, 0], ["La", "2a", 0, 0.6506, 0.0065], ["W", "2a", 0, 0.3415, 0.5364], ["N", "2a", 0, 0.3465, 0.8663], ["N", "2a", 0, 0.6006, 0.4498], ["N", "4b", 0.2029, 0.2151, 0.4532]], "relaxed_in": "r²SCAN", "starting_structure": "a calculated one from the Alexandria database"}, "ground_state": {"method": "r²SCAN", "program": "dft", "energy_above_hull_meV_per_atom": 101, "magnetic_order": "ferromagnetic", "kind_of_order_is_decided_in_this_method": false}, "notes_on_the_results": {"notes": ["By Löwdin's projections, N1's p orbital along the axis of Vzz holds 1.37 electrons, and the two across it 1.38 each on average; N2's p orbital along the axis of Vzz holds 1.37 electrons, and the two across it 1.42 each on average; N3's p orbital along the axis of Vzz holds 1.38 electrons, and the two across it 1.40 each on average. These counts move charge from anions to cations, so they compare only between sites with like neighbours, and to about 0.03 electron. In our tests an imbalance of under 0.2 electron followed the gradient poorly.", "At Sr, La and W, a coarser mesh of k-points may change the gradient by up to a quarter, or by 0.04 × 10²¹ V/m² where it is small.", "Where the asymmetry is near 1, Vzz's sign and axis say little.", "The remaining notes are on the crystal's structure and ground state.", "The magnetic order is undecided, since a rougher run with opposed spins, which are slight within the atomic spheres, ended near or below parallel spins and wasn't followed up.", "The ground state's bands, in r²SCAN, touch or overlap only slightly, and that functional can close a real gap."]}, "run_times": {"this_property": ["r²SCAN single point with electric field gradients, 2 runs (16 atoms, spin-polarised): 69 s (280 k-points) and 2.4 min (630 k-points) on 16 vCPUs (AMD EPYC).", "r²SCAN single point (16 atoms, 280 k-points, spin-polarised): 1.8 min on 16 vCPUs (AMD EPYC).", "Together these used 86 vCPU-minutes."]}}